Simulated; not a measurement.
{"formula": "Li2TaNbO6", "space_group": "R3", "property": "core-level shift in X-ray photoemission", "of": {"line": "Nb 3d", "reference": "niobium, in space group 229"}, "method": {"name": "r²SCAN without spin–orbit coupling, with a core electron taken out of one atom in a supercell of 80 atoms, and the valence electrons relaxed (ΔSCF). Our own script subtracts the reference crystal's result", "program": "VASP 6.6.1, with our DFT code and pydefect 0.10.1 for a charged supercell's images", "known_error": "In our tests on 16 lines of oxides with a gap, 11 shifts were 0.4 to 1.5 eV above the measured ones, by 1.1 on average, and the others, which were Ti's and those of the narrow-gap Bi₂O₂Se, were up to 0.8 below them."}, "notes": ["The hole leaves the supercell charged. The screening part includes a correction of +0.46 eV for its periodic images, with the electrons' permittivity of 4.7 to 4.8 that our DFT code gives in r²SCAN.", "Counted from the valence band's top, as the known error's measurements of such crystals are too, a shift tells as much of that top as of the atom's charge. Counted from the Fermi level, as most spectra are, the line would lie higher by up to that top's real distance from the conduction band. The top is r²SCAN's, whose error differs between kinds of state, so a small shift between two crystals with unlike tops may be the functional's.", "A positive shift is a higher binding energy than the reference's. The initial-state part is from the level's depth in the ground state, and the screening part is positive where the hole is screened less well than in the reference. Satellites, vibrations and surfaces are left out.", "The level's depth is from the crystal's own cell, and the screening part from two runs of the supercell with the same settings, with the hole and without. There the hole's atom is a species of its own, and the others may have softer PAW files.", "The reference was calculated at its measured structure.", "The remaining notes are on the crystal's structure and ground state.", "In a wide-gap oxide of Ti, V, Nb, Ta, Mo or W, the gap in r²SCAN is typically 0 to 15% below the measured edge of absorption, by our tests."], "structure": {"cell": {"a": 5.136, "c": 13.84}, "sites": [["Li", "3a", 0, 0, 0], ["Li", "3a", 0, 0, 0.4965], ["Ta", "3a", 0, 0, 0.7152], ["Nb", "3a", 0, 0, 0.2159], ["O", "9b", 0.0456, 0.3437, 0.7814], ["O", "9b", 0.0466, 0.7029, 0.2817]], "relaxed_in": "r²SCAN", "starting_structure": "an ordered model of a disordered alloy, made by putting other elements into a structure from the Materials Project or the Crystallography Open Database and relaxing it with the learned potential PET-OMat"}, "values": {"binding_energy_from_the_valence_band_top_eV": 204.5, "binding_energy_shift_eV": 2.2, "initial_state_part_eV": 0.37, "screening_part_eV": 1.83, "counted_from": "the valence band's top", "reference_counted_from": "the Fermi level"}, "ground_state": {"method": "r²SCAN", "program": "our DFT code", "energy_above_hull_meV_per_atom": 2, "magnetic_order": "none"}, "run_times": {"this_property": ["Our DFT code, r²SCAN DFPT permittivity and Born charges with their ground state (10 atoms, 98 k-points, further k-points of its own for the field's response): 8 s on 16 vCPUs (AMD EPYC).", "pydefect, image-charge correction: 2 s on 4 vCPUs (Intel Xeon).", "Its runs, timed or not, include those on its reference."]}}